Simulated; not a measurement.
{"formula": "MgTi2O2(PO4)2", "space_group": "P2_1/c", "property": "point defect", "of": {"defect": "F on O's site", "site": ["O", "4e", 0.2313, 0.1607, 1.0015]}, "method": {"name": "r²SCAN supercell at one k-point, searched from several starting structures in PBEsol, corrected for its size, and set against HSE06's band edges", "program": "VASP 6.6.1, with our DFT code for the band edges and the permittivity, and pydefect 0.10.1 for the correction", "known_error": "Twenty donors' levels were 0.15 eV from measured ones on average, but the seven deeper than 0.1 eV were 0.4 off and the worst 1.4; formation energies were 0.5 eV off for Schottky and Frenkel pairs, nearly all in halides, and a like calculation of neutral oxygen vacancies was 0.8 eV off."}, "notes": ["Only the nearest neighbours are listed, so longer bonds may be left out. In such a compound of Ti, HSE06's gap may be too wide as well as too narrow, and the levels' depths err with it. The edges' error also passes into the formation energies of charged states, and of those with a shallow or localised carrier.", "The remaining notes are on the crystal's structure and ground state.", "In a wide-gap oxide of Ti, V, Nb, Ta, Mo or W, the gap in r²SCAN is typically 0 to 15% below the measured edge of absorption, by our tests."], "caution": "Some of these results are doubtful; see the notes after them.", "values": {"host_band_gap_eV": 5.07, "stable_charges": [1, 0], "further_charges_may_be_stable": true, "transition_levels": [{"charges": "+1/0", "above_valence_band_eV": 3.5, "below_conduction_band_eV": 1.57, "kind": "electron localised at the defect"}], "formation_energy_with_fermi_level_at_valence_band_top_eV": {"+1": -3.81, "0": -0.31}, "formation_energy_with_fermi_level_in_mid_gap_eV": -1.28, "growth_for_these_energies": {"favours_the_defect": "most", "chemical_potentials_from_elements_at_0_K_eV": {"F": -3.99, "O": -3.4}, "in_equilibrium_with": ["elemental P", "solid TiO₂ from the Materials Project", "solid MgF₂ from the Materials Project", "solid Ti₂O(PO₄)₂ (structure by analogy)"]}, "unpaired_electrons": {"+1": 0, "0": 1}, "capture_of_a_carrier": {"charge_before": 0, "captures": "hole", "zero_phonon_line_eV": 3.5, "relaxation_energy_eV": 1.02, "mean_phonon_energy_meV": 96, "huang_rhys_factor": 10.6, "classical_barrier_to_nonradiative_capture_eV": 1.51, "emission_peak_if_radiative_eV": 2.48, "emission_width_at_300_K_eV": 0.75}}, "structure": {"cell": {"a": 7.36, "b": 7.404, "c": 7.323, "beta": 119.47}, "sites": [["Mg", "2a", 0, 0, 0], ["Ti", "4e", 0.2665, 0.2225, 0.793], ["P", "4e", 0.2444, 0.6216, 0.9947], ["O", "4e", 0.0593, 0.7481, 0.4134], ["O", "4e", 0.2139, 0.0034, 0.3136], ["O", "4e", 0.2313, 0.1607, 1.0015], ["O", "4e", 0.2592, 0.5083, 0.1768], ["O", "4e", 0.443, 0.7336, 0.0716]], "relaxed_in": "r²SCAN", "starting_structure": "a calculated one from the Materials Project"}, "ground_state": {"method": "r²SCAN", "program": "our DFT code", "energy_above_hull_meV_per_atom": 0, "magnetic_order": "none"}, "notes_on_the_results": {"notes": ["Its formation energy is below zero at every Fermi level, so either the crystal takes up this defect in bulk, or a competing phase that would limit it isn't listed.", "Charges from +1 to −1 were calculated, in a supercell of 90 atoms whose images lie 10.4 Å apart. There, at one mean-value k-point, away from Γ, VASP relaxed twelve defect structures with PBEsol, and then, with r²SCAN, the best at each charge that the defect held. A relaxation stops, often at its first step in the second functional, once it is predicted to gain under 4 meV more in the first or 8 meV in the second, and that gain is counted. One that runs out of steps may have up to 50 meV left. The size correction (after Kumagai and Oba) uses a static permittivity of 8.9 to 14.2 by axis. Of three sites it is on the one that is lowest at a charge of +1, by 1.49 and 1.50 eV in PBEsol. Its other charges were started only there, and on another site its levels may differ. Of the five sites that O has, only three were calculated.", "Aligned by the mean electrostatic potential, HSE06's valence-band top lies 0.77 eV below r²SCAN's, and its conduction-band bottom 0.62 eV above r²SCAN's, whose gap is 3.67 eV with the supercell's settings. Unless it is said below, a deep level stays put while those edges move, so its depth changes by that edge's shift.", "At the level (+1/0) the electron is localised on a single Ti (one with 1 F and 5 O neighbours). Its energy is taken from the orbital that it fills, in the distorted cell with that orbital empty, since r²SCAN would spread it out, and moves with the conduction-band bottom from r²SCAN to HSE06. It isn't known whether the defect can turn negative, since no starting structure put a second electron into the first one's distortion.", "At a charge of +1, it has 2 Ti at 1.99 to 2.35 Å and 1 Mg at 2.07 Å, where O had 2 Ti at 1.73 to 2.20 Å and 1 Mg at 2.07 Å. At a charge of 0 the defect has the localised electron. 88% of its orbital is on one Ti. The Ti's 5 bonds to O, of 1.85 to 2.12 Å, lengthen by between 0.00 and 0.18 Å, and its bond to F, of 1.99 Å, lengthens by 0.04 Å.", "At a charge of 0 the defect can capture a hole from the valence-band top, which frees 3.50 eV. The atoms then move, by 1.6 amu^½ Å in mass-weighted distance, and give 1.02 eV to phonons, so the emission peaks at 2.48 eV. Of that relaxation, 0.37 eV is the correction for the cell's size, mostly for the ions' polarisation beyond it. The motion and its forces are only those within the cell. By the forces that set off that motion, the phonons' mean energy is 96 meV, and so the Huang–Rhys factor is 11. That makes the band 0.73 eV wide at half its height in the cold, and 0.75 eV at 300 K. The two states' parabolas cross 1.5 eV up, which is the classical barrier to capture without light. Any error in HSE06's gap passes into these energies. Stiff modes rule the phonons' mean energy, so the Huang–Rhys factor is a lower bound. The hole is taken from its band's edge, though by this method it first traps itself in this crystal, by 0.94 eV, which would lower the zero-phonon line by as much. In our tests in GaN, this method's emission peaks were 0.15 to 0.9 eV too low.", "At a charge of −1 the extra electrons spread widely from each of the search's usual starting structures that settled in PBEsol, whose conduction band lies too low. So four distorted starting structures were relaxed again at a k-point where that band lies 0.08 eV higher. None gave a settled structure with those electrons localised in the gap. A DX centre isn't ruled out.", "By this method an electron also traps itself in the perfect crystal, by 0.78 eV, so no more than the rest of its depth binds it to the defect.", "F₂ and O₂ are taken as no richer than at 1000 K and 1 bar, and all else is at 0 K. With the Fermi level less than 3.81 eV above the valence-band top its energy is below zero, so it would form until it had pushed the Fermi level back."]}, "run_times": {"this_property": ["Our DFT code, r²SCAN single point (30 atoms, 36 k-points): 15 s on 4 vCPUs (AMD EPYC).", "Our DFT code, HSE06 single point with band energies (30 atoms, 20 k-points, bands at 3 k-points): 1.8 min on 16 vCPUs (AMD EPYC).", "Our DFT code, r²SCAN single point with band energies (30 atoms, 64 k-points, bands at 4 k-points): 7 s on 16 vCPUs (AMD EPYC).", "Our DFT code, r²SCAN DFPT Γ-point phonons, permittivity and Born charges with their ground state (30 atoms, 36 k-points, further k-points of its own for the field's response): 82 s on 16 vCPUs (AMD EPYC).", "pydefect, finite-size charge corrections, 15 runs: 1 to 4 s each on 4 vCPUs (AMD EPYC), summing to 34 s.", "Its runs, timed or not, include those on the perfect crystal, and any on an element, but not those behind its hull of competing phases."]}}